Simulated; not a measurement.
{"formula": "ScRh4ZnGa2", "space_group": "P4/mmm", "property": "optical response and colour of a metal", "method": {"name": "r²SCAN", "program": "dft", "known_error": "In our tests on 21 metals, its reflectance near 633 nm missed the measured one by 4 percentage points in the median, but by 19 to 28 in copper, TiN and AuAl₂, and in an earlier test by 38 in VN."}, "notes": ["The spectrum is that of independent particles, without local fields or spin–orbit coupling. The free electrons' damping isn't calculated, but taken as 0.1 eV. The transitions between bands are smeared by 0.1 eV, and their lifetimes, which would smooth peaks and dips, are left out.", "A reflectance is a flat surface's at normal incidence, and the colour is that of its mirror reflection in daylight. They and ε are means over polarisations. The film is free-standing and has that mean ε, and the sunlight is AM1.5G. The sphere is far smaller than the wavelength, and a value for a range is a mean over photon energy. The dip is the lowest clear local minimum from 390 to 750 nm, and its place is only rough.", "The lowest plasmon is taken as the first energy at which ε₁ rises through zero with an ε₂ under 2, or under 5 if that zero is sharp. The strongest peak of energy loss can lie far higher. Over 8 eV ε₁ often grazes zero, so the plasmon can be many eV wide, and another zero could have counted. Its energy hasn't been tested against measurement."], "values": {"unscreened_plasma_energy_of_free_electrons_eV": 3.81, "least_unscreened_plasma_energy_over_polarisations_eV": 3.71, "polarisation_of_plasmon_and_onset": "none, as they are those of the mean ε", "lowest_plasmon_eV": 14.13, "interband_onset_eV": null, "reflectance_percent": {"450 nm": 44, "550 nm": 51, "633 nm": 48, "650 nm": 48}, "permittivity_at_633_nm": {"ε1": 7.1, "ε2": 18}, "dip_in_reflectance": {"wavelength_nm": 620, "reflectance_percent": 48}, "interband_ε2": {"0.5 eV": 26, "0.75 eV": 23, "1 eV": 25, "1.25 eV": 24, "1.5 eV": 22, "2 eV": 18, "3 eV": 15, "5 eV": 9.4}, "colour_CIELAB": {"L*": 76, "a*": -5, "b*": 4, "C*": 7}, "sunlight_absorbed_by_an_opaque_piece_percent": 48, "daylight_through_a_10_nm_film_percent": 22, "width_of_hyperbolic_range_eV": 0.0, "absorption_of_a_small_sphere_in_water_um2_per_um3": {"400 to 700 nm": 13, "700 to 1350 nm": 5.2}, "mean_interband_ε2_from_800_to_2500_nm": 24}, "structure": {"cell": {"a": 4.289, "c": 6.102}, "sites": [["Sc", "1a", 0, 0, 0], ["Rh", "4i", 0, 0.5, 0.2595], ["Zn", "1d", 0.5, 0.5, 0.5], ["Ga", "1b", 0, 0, 0.5], ["Ga", "1c", 0.5, 0.5, 0]], "relaxed_in": "r²SCAN", "starting_structure": "a calculated one from the Open Quantum Materials Database"}, "ground_state": {"method": "r²SCAN", "program": "dft", "energy_above_hull_meV_per_atom": 0, "magnetic_order": "none"}, "notes_on_the_results": {"notes": ["The free electrons' plasma energy is 3.81 eV (3.9 across c and 3.7 along c). The mean ε₁ first rises through zero at 0.72 eV, but with an ε₂ of 27 that is too damped to count as a plasmon. The lowest zero that is sharp, or has little loss, is the plasmon at 14.13 eV.", "The mean ε₂ of the transitions between bands is already over 1 at 0.3 eV, the lowest energy that is looked at, so no onset is given. A clear window, in which it stays under 1 just above the plasmon, is looked for only where the plasmon lies under 5 eV.", "At 633 nm, depending on the polarisation, it reflects 49% across c and 45% along c, a contrast of 3 points by the unrounded values.", "The absorption of a small sphere of it in water has no strong, clear peak between 0.5 and 5 eV, but rises to 46 μm² per μm³ by 5 eV. The sphere's plasmon needs ε₁ near −3.5 and a small ε₂.", "From 3.21 eV to 4.23 eV, ε₁ is negative for one polarisation and positive for another, and that is the widest of several such stretches. But to count as hyperbolic it has to be larger in size than ε₂ in both, and no such range is 0.05 eV wide. Within that stretch it comes nearest at 3.68 eV, where ε is 2.0 + 12i across c and −1.1 + 12i along c."]}, "run_times": {"this_property": ["r²SCAN single point with independent-particle optics (8 atoms, 490 k-points, 61 empty bands): 19 min on 4 vCPUs (AMD EPYC)."]}}